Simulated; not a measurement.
{"formula": "La4RhGe3", "space_group": "Pmm2", "property": "relaxed structure and formation energy", "method": {"name": "r²SCAN", "program": "dft", "known_error": "On alloys and other crystals with few anions or none in our tests, it missed measured formation enthalpies by 0.05 eV per atom and volumes by 1.5% on average. Its competing phases and elements may have used any of our builds. Put on one zero, their energies agreed within 0.13 meV per atom in nine of ten, but about one magnetic run in fifty ended in another state."}, "notes": ["A learned potential took the relaxation's first steps, and DFT finished it. No distortion of lower symmetry was looked for, except any that an order of spins or orbitals brings, so the crystal may be unstable against one.", "The hull is built from a list of measured and predicted phases of these elements, in the same method. Most of those were relaxed by a learned potential and then loosely by DFT, which in a few left the potential's cell as it was.", "In our tests the cohesive energies of 22 transition metals missed by 0.4 eV per atom on average, and a compound carries its elements' errors in proportion.", "The states at the Fermi level are averaged over about 0.1 eV.", "A label such as La1 counts that element's sites, in the structure's order.", "The formation energy is relative to double hcp La, fcc Rh and diamond Ge.", "Our list of phases has no other structure of this formula, so none was compared."], "caution": "Some of these results are doubtful; see the notes after them.", "structure": {"cell": {"a": 4.257, "b": 4.509, "c": 10.914}, "sites": [["La", "1a", 0, 0, 0], ["La", "1b", 0, 0.5, 0.467], ["La", "1c", 0.5, 0, 0.6984], ["La", "1d", 0.5, 0.5, 0.2016], ["Rh", "1a", 0, 0, 0.2546], ["Ge", "1b", 0, 0.5, 0.7636], ["Ge", "1c", 0.5, 0, 0.4002], ["Ge", "1d", 0.5, 0.5, 0.9173]], "relaxed_in": "r²SCAN", "before_relaxation": {"source": "a calculated one from the Alexandria database", "space_group": "Pmm2", "cell": {"a": 4.26, "b": 4.499, "c": 10.964}, "sites": [["La", "1a", 0, 0, 0], ["La", "1b", 0, 0.5, 0.4728], ["La", "1c", 0.5, 0, 0.7034], ["La", "1d", 0.5, 0.5, 0.2075], ["Rh", "1a", 0, 0, 0.2627], ["Ge", "1b", 0, 0.5, 0.7662], ["Ge", "1c", 0.5, 0, 0.4091], ["Ge", "1d", 0.5, 0.5, 0.9223]]}}, "values": {"formation_energy_eV_per_atom": -0.872, "energy_above_hull_meV_per_atom": 101, "cohesive_energy_eV_per_atom": 4.97, "band_gap_eV": 0.0, "states_at_fermi_level_per_eV_per_atom": 0.68, "unenhanced_sommerfeld_coefficient_mJ_per_K2_per_mol_of_atoms": 1.6, "density_g_per_cm3": 6.95, "volume_Å3_per_atom": 26.18, "magnetic_order": "ferromagnetic", "kind_of_order_is_decided_in_this_method": false, "net_moment_μB_per_formula_unit": 0.76, "dimensions_of_bonding": 3, "is_polar": true, "nearest_neighbours_Å": {"Rh–Ge": 2.66, "Ge–Ge": 2.71, "La–Rh": 2.78, "La–Ge": 3.1}, "neighbours": {"La1": "1 Rh at 2.78 Å, 6 Ge (4 at 3.23 and 2 at 3.43 Å) and 6 La (4 at 3.80 and 2 at 3.92 Å)", "La2": "5 Ge (4 at 3.18 and 1 at 3.24 Å), 2 Rh at 3.23 Å and 6 La (2 at 3.59 and 4 at 4.00 Å)", "La3": "7 Ge (4 at 3.18, 1 at 3.25 and 2 at 3.28 Å) and 6 La (2 at 3.92 and 4 at 4.00 Å)", "La4": "3 Ge (1 at 3.10 and 2 at 3.13 Å), 4 Rh at 3.15 Å and 6 La (2 at 3.59 and 4 at 3.80 Å)", "Rh": "2 Ge at 2.66 Å and 7 La (1 at 2.78, 4 at 3.15 and 2 at 3.23 Å)", "Ge1 and Ge3": "2 Ge at 2.71 Å (104° apart) and 7 La at 3.10 to 3.43 Å", "Ge2": "2 Rh at 2.66 Å (107° apart) and 7 La (2 at 3.13, 4 at 3.18 and 1 at 3.25 Å)"}, "lowest_mixture_of_other_formulas": [{"formula": "La4Ge3", "space_group": "I-43d", "share_of_atoms": 0.656, "formation_energy_eV_per_atom": -0.974, "structure_is_by_analogy": true}, {"formula": "La4Rh4Ge3", "space_group": "C2/c", "share_of_atoms": 0.344, "formation_energy_eV_per_atom": -0.973, "structure_is_by_analogy": true}], "energy_above_that_mixture_meV_per_atom": 101}, "notes_on_the_results": {"notes": ["The magnetic order is undecided, since a rougher run with opposed spins, which are slight within the atomic spheres, ended near or below parallel spins and wasn't followed up. DFT often gives a metal weak moments that the real one lacks, so this one's may not be real."]}, "run_times": {"relaxation_and_ground_state": ["The learned potential PET-MAD, first guess at the structure, which DFT may not use (8 atoms): 14 s on 4 vCPUs (AMD EPYC).", "r²SCAN single point, 10 runs (8 atoms): from 17 s (210 k-points, light settings) to 72 s (210 k-points, spin-polarised, light settings) on 4 vCPUs (AMD EPYC), summing to 7.4 min.", "r²SCAN single point, 5 runs (spin-polarised): from 34 s (16 atoms, 112 k-points, light settings) to 1.8 min (16 atoms, 120 k-points, light settings) on 16 vCPUs (AMD EPYC), summing to 6.0 min.", "r²SCAN relaxation, 2 runs (8 atoms, 8 steps): 23 s (192 k-points) and 50 s (196 k-points, spin-polarised) on 16 vCPUs (AMD EPYC).", "r²SCAN single point with band energies (8 atoms, 432 k-points, bands at 207 k-points, spin-polarised): 45 s on 16 vCPUs (AMD EPYC).", "Together these used 2.6 vCPU-hours."]}}